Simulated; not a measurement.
{"formula": "Sc4NiGe3", "space_group": "Pmm2", "property": "relaxed structure and formation energy", "method": {"name": "r²SCAN", "program": "dft", "known_error": "On alloys and other crystals with few anions or none in our tests, it missed measured formation enthalpies by 0.05 eV per atom and volumes by 1.5% on average. Its competing phases and elements may have used any of our builds. Put on one zero, their energies agreed within 0.13 meV per atom in nine of ten, but about one magnetic run in fifty ended in another state."}, "notes": ["A learned potential took the relaxation's first steps, and DFT finished it. No distortion of lower symmetry was looked for, except any that an order of spins or orbitals brings, so the crystal may be unstable against one.", "The hull is built from a list of measured and predicted phases of these elements, in the same method. Most of those were relaxed by a learned potential and then loosely by DFT, which in a few left the potential's cell as it was.", "In our tests the cohesive energies of 22 transition metals missed by 0.4 eV per atom on average, and a compound carries its elements' errors in proportion.", "The states at the Fermi level are averaged over about 0.1 eV.", "A label such as Sc1 counts that element's sites, in the structure's order.", "The formation energy is relative to hcp Sc (ferromagnetic in r²SCAN, unlike the real metal; the moments lower that metal by about 40 meV per Sc atom), ferromagnetic fcc Ni and diamond Ge.", "Our list of phases has no other structure of this formula, so none was compared."], "structure": {"cell": {"a": 3.901, "b": 3.801, "c": 10.025}, "sites": [["Sc", "1a", 0, 0, 0], ["Sc", "1b", 0, 0.5, 0.2894], ["Sc", "1c", 0.5, 0, 0.5175], ["Sc", "1d", 0.5, 0.5, 0.7843], ["Ni", "1a", 0, 0, 0.7296], ["Ge", "1b", 0, 0.5, 0.5712], ["Ge", "1c", 0.5, 0, 0.2388], ["Ge", "1d", 0.5, 0.5, 0.0643]], "relaxed_in": "r²SCAN", "before_relaxation": {"source": "a guess, made by putting other elements into a known structure and scaling its cell", "space_group": "Pmm2", "cell": {"a": 3.873, "b": 3.891, "c": 10.178}, "sites": [["Sc", "1a", 0, 0, 0], ["Sc", "1b", 0, 0.5, 0.2814], ["Sc", "1c", 0.5, 0, 0.5087], ["Sc", "1d", 0.5, 0.5, 0.7816], ["Ni", "1a", 0, 0, 0.7324], ["Ge", "1b", 0, 0.5, 0.553], ["Ge", "1c", 0.5, 0, 0.2337], ["Ge", "1d", 0.5, 0.5, 0.0591]]}}, "values": {"formation_energy_eV_per_atom": -0.777, "energy_above_hull_meV_per_atom": 118, "cohesive_energy_eV_per_atom": 4.83, "band_gap_eV": 0.0, "states_at_fermi_level_per_eV_per_atom": 0.69, "unenhanced_sommerfeld_coefficient_mJ_per_K2_per_mol_of_atoms": 1.62, "density_g_per_cm3": 5.1, "volume_Å3_per_atom": 18.58, "magnetic_order": "none", "dimensions_of_bonding": 3, "is_polar": true, "nearest_neighbours_Å": {"Ni–Ge": 2.48, "Ge–Ge": 2.58, "Sc–Ni": 2.71, "Sc–Ge": 2.77}, "neighbours": {"Sc1": "1 Ni at 2.71 Å, 6 Ge (4 at 2.80 and 2 at 3.09 Å) and 6 Sc (2 at 3.47 and 4 at 3.48 Å)", "Sc2": "7 Ge (4 at 2.77, 1 at 2.83 and 2 at 2.98 Å) and 6 Sc (2 at 3.47 and 4 at 3.56 Å)", "Sc3": "5 Ge (4 at 2.78 and 1 at 2.79 Å), 2 Ni at 2.89 Å and 6 Sc (2 at 3.28 and 4 at 3.56 Å)", "Sc4": "4 Ni at 2.78 Å, 3 Ge (1 at 2.81 and 2 at 2.89 Å) and 6 Sc (2 at 3.28 and 4 at 3.48 Å)", "Ni": "2 Ge at 2.48 Å and 7 Sc (1 at 2.71, 4 at 2.78 and 2 at 2.89 Å)", "Ge1": "2 Ni at 2.48 Å (100° apart) and 7 Sc (4 at 2.78, 1 at 2.83 and 2 at 2.89 Å)", "Ge2 and Ge3": "2 Ge at 2.58 Å and 7 Sc at 2.77 to 3.09 Å"}, "shortest_distances_of_other_pairs_Å": {"Ni–Ni": 3.8}, "lowest_mixture_of_other_formulas": [{"formula": "ScNiGe", "space_group": "Pnma", "share_of_atoms": 0.375, "formation_energy_eV_per_atom": -0.849, "structure_is_from": "the Materials Project"}, {"formula": "Sc5Ge3", "space_group": "P6_3/mcm", "share_of_atoms": 0.333, "formation_energy_eV_per_atom": -0.919, "structure_is_from": "the Materials Project"}, {"formula": "Sc4Ge3", "space_group": "I-43d", "share_of_atoms": 0.292, "formation_energy_eV_per_atom": -0.928, "structure_is_from": "OQMD"}], "energy_above_that_mixture_meV_per_atom": 118}, "notes_on_the_results": {"notes": ["No lower state came from starting with parallel or opposed spins."]}, "run_times": {"relaxation_and_ground_state": ["The learned potential PET-OMat, first guess at the structure, which DFT may not use (8 atoms): 8 s on 4 vCPUs (AMD EPYC).", "r²SCAN single point, 10 runs (8 atoms): from 11 s (240 k-points, light settings) to 29 s (240 k-points, spin-polarised, light settings) on 4 vCPUs, summing to 3.3 min.", "r²SCAN single point, 4 runs (16 atoms, spin-polarised, light settings): from 21 s (120 k-points) to 25 s (144 k-points) on 16 vCPUs (AMD EPYC), summing to 90 s.", "r²SCAN relaxation (8 atoms, 240 k-points, 5 steps): 16 s on 16 vCPUs (AMD EPYC).", "r²SCAN single point with band energies (8 atoms, 288 k-points, bands at 282 k-points): 11 s on 16 vCPUs (AMD EPYC).", "Together these used 45 vCPU-minutes."]}}